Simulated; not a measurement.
{"formula": "K2Zn(H2P2O7)2·2H2O", "space_group": "P-1", "property": "point defect", "of": {"defect": "Nd on Zn's site"}, "method": {"name": "r²SCAN supercell at one k-point, searched from several starting structures in PBEsol, corrected for its size, and set against HSE06's band edges, with the 4f electrons of Nd held in the core, as many as Nd³⁺ has", "program": "VASP 6.6.1, with our DFT code for the band edges and the permittivity, and pydefect 0.10.1 for the correction", "known_error": "This sort of defect wasn't checked systematically, but donors' levels deeper than 0.1 eV were 0.4 eV from measured ones on average, and anion vacancies' 0.6 eV; any level at which the 4f shell of Nd gains or loses an electron is missing, and so is any charge that needs one; formation energies were 0.5 eV off for Schottky and Frenkel pairs, nearly all in halides, and a like calculation of neutral oxygen vacancies was 0.8 eV off."}, "notes": ["Charges from +1 to −3 were calculated, in a supercell of 93 atoms whose images lie 9.6 Å apart. There, at one mean-value k-point, away from Γ, VASP relaxed 20 defect structures with PBEsol, and then, with r²SCAN, the best at each charge that the defect held. A relaxation stops, often at its first step in the second functional, once it is predicted to gain under 4 meV more in the first or 8 meV in the second, and that gain is counted. One that runs out of steps may have up to 50 meV left. The size correction (after Kumagai and Oba) uses a static permittivity of 5.1 to 6.6 by axis.", "The 4f electrons of Nd are held in the core, so any band edge, level or trapping that they would bring is left out.", "This Nd has its usual valence at a charge of +1, so at −1 the last electrons may be trapped on the host's atoms beside it. Only the nearest neighbours are listed, so longer bonds may be left out. HSE06 often makes so wide a gap too narrow, by a few tenths of an eV or, in the widest, by over 2 eV, so levels may lie further from one edge or both than is given, and one just inside the true gap may be missed. The edges' error also passes into the formation energies of charged states, and of those with a shallow or localised carrier.", "The remaining notes are on the crystal's structure and ground state.", "The gap in r²SCAN is typically 20 to 30% too narrow, by our tests."], "caution": "Some of these results are doubtful; see the notes after them.", "values": {"host_band_gap_eV": 7.13, "stable_charges": [1, -1], "transition_levels": [{"charges": "+1/-1", "above_valence_band_eV": 5.1, "below_conduction_band_eV": 2.04}], "formation_energy_with_fermi_level_at_valence_band_top_eV": {"+1": -1.26, "0": 4.67, "-1": 8.94, "-2": 16.43}, "formation_energy_with_fermi_level_in_mid_gap_eV": 2.31, "growth_for_these_energies": {"favours_the_defect": "most", "chemical_potentials_from_elements_at_0_K_eV": {"Nd": -8.68, "Zn": -2.08}, "in_equilibrium_with": ["H₂ gas at 1000 K and 1 bar", "solid K(H₃PO₄)(H₂PO₄) from the Materials Project", "solid KZn₂(HPO₄)(PO₄) from the Materials Project", "solid NdPO₄ from the Materials Project", "solid KH₂PO₄ from the Materials Project"]}}, "structure": {"cell": {"a": 6.835, "b": 7.364, "c": 7.549, "alpha": 80.39, "beta": 72.46, "gamma": 82.96}, "sites": [["K", "2i", 0.3898, 0.7611, 0.2008], ["Zn", "1a", 0, 0, 0], ["H", "2i", 0.113, 0.3133, 0.7837], ["H", "2i", 0.1278, 0.1747, 0.642], ["H", "2i", 0.2508, 0.4529, 0.0315], ["H", "2i", 0.4477, 0.2259, 0.4266], ["P", "2i", 0.179, 0.2232, 0.2539], ["P", "2i", 0.2502, 0.6873, 0.7409], ["O", "2i", 0.0487, 0.2084, 0.7657], ["O", "2i", 0.0626, 0.7345, 0.6484], ["O", "2i", 0.2079, 0.1046, 0.1027], ["O", "2i", 0.2432, 0.8242, 0.8697], ["O", "2i", 0.2417, 0.488, 0.8317], ["O", "2i", 0.2661, 0.1433, 0.413], ["O", "2i", 0.2671, 0.4153, 0.1639], ["O", "2i", 0.4343, 0.7099, 0.5591]], "relaxed_in": "r²SCAN", "starting_structure": "a measured one from the Crystallography Open Database"}, "ground_state": {"method": "r²SCAN", "program": "our DFT code", "energy_above_hull_meV_per_atom": 0, "magnetic_order": "none"}, "notes_on_the_results": {"notes": ["Aligned by the mean electrostatic potential, HSE06's valence-band top lies 0.93 eV below r²SCAN's, and its conduction-band bottom 0.36 eV above r²SCAN's, whose gap is 5.84 eV with the supercell's settings. Unless it is said below, a deep level stays put while those edges move, so its depth changes by that edge's shift.", "The level (+1/−1) takes more than one electron at once (negative U), and there the charge 0 lies 0.84 eV higher.", "At a charge of +1, it has 6 O at 2.30 to 2.39 Å, where Zn had 6 O at 2.08 to 2.11 Å. At a charge of −1, it has 6 O at 2.32 to 2.44 Å and 1 P at 2.73 Å, where Zn had 6 O at 2.08 to 2.11 Å, and lies 0.4 Å off the site, and 2 O atoms have moved 0.9 Å away from the defect's site.", "With the Fermi level at the valence-band top, the formation energy is 24.91 eV at a charge of −3. By these runs that charge is never stable, and in a larger cell the defect may not keep it.", "H₂ and O₂ are taken as no richer than at 1000 K and 1 bar, and all else is at 0 K. With the Fermi level less than 1.26 eV above the valence-band top its energy is below zero, so it would form until it had pushed the Fermi level back."]}, "run_times": {"this_property": ["Our DFT code, r²SCAN single point (31 atoms, 36 k-points): 9 s on 16 vCPUs (AMD EPYC).", "Our DFT code, HSE06 single point with band energies (31 atoms, 3×3×3 k-mesh, bands at 1 k-point): 2.9 min on 16 vCPUs (AMD EPYC).", "Our DFT code, r²SCAN single point with band energies (31 atoms, 60 k-points, bands at 4 k-points): 11 s on 16 vCPUs (AMD EPYC).", "Our DFT code, r²SCAN DFPT Γ-point phonons, permittivity and Born charges with their ground state (31 atoms, 36 k-points, further k-points of its own for the field's response): 97 s on 16 vCPUs (AMD EPYC).", "pydefect, finite-size charge corrections, 22 runs: 2 to 4 s each on 4 vCPUs, summing to 59 s.", "Its runs, timed or not, include those on the perfect crystal, and any on an element, but not those behind its hull of competing phases."]}}